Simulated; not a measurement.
{"formula": "YCo4B", "space_group": "P6/mmm", "property": "vacancy", "of": {"defect": "B vacancy", "charge": 0}, "method": {"name": "r²SCAN supercell, relaxed in a fixed cell", "program": "dft", "known_error": "In 25 pure metals the vacancy's energy was 0.3 eV from the measured one on average and up to 1.1 eV off; no alloy or metallic compound was checked, and of magnetic compounds only two oxides, whose O vacancies were 0.3 and 0.9 eV too high."}, "notes": ["It is in a ferromagnetic supercell of 96 atoms that repeats every 10.9 Å.", "In the compound the chemical potential of B is at most its element's, and wherever it is lower, the vacancy costs less by as much.", "The remaining notes are on the crystal's structure and ground state.", "r²SCAN puts the magnetic metals Cr, Fe and Co too low in energy beside many of their compounds, so one that has been made can seem unstable, most of all where that element is among its competing phases.", "r²SCAN can give a metal moments that are too large, or that the real one lacks, and can choose the wrong order."], "caution": "Some of these results are doubtful; see the notes after them.", "structure": {"cell": {"a": 5.023, "c": 6.759}, "sites": [["Y", "1a", 0, 0, 0], ["Y", "1b", 0, 0, 0.5], ["Co", "2c", "1/3", "2/3", 0], ["Co", "6i", 0.5, 0, 0.2859], ["B", "2d", "1/3", "2/3", 0.5]], "relaxed_in": "r²SCAN", "starting_structure": "a measured one from the Crystallography Open Database"}, "values": {"formation_energy_with_its_atom_put_in_its_element_eV": 1.66, "the_same_with_no_atom_moved_eV": 1.81, "element_as": "α-rhombohedral B (space group R-3m)", "change_of_net_moment_muB": 1.3}, "ground_state": {"method": "r²SCAN", "program": "dft", "energy_above_hull_meV_per_atom": 57, "magnetic_order": "ferromagnetic", "kind_of_order_is_decided_in_this_method": false}, "notes_on_the_results": {"notes": ["Relaxing moves the nearest atoms: 6 Co by 0.02 Å outwards on average.", "A learned potential (PET-OMat) finds the crystal itself ready to distort, which may be its own error, so DFT started from the undistorted crystal. Other minima weren't looked for, and one may be lower.", "The remaining notes are on the crystal's structure and ground state.", "The magnetic order is undecided, since no other order was obtained on this structure.", "A distortion to a lower symmetry strains the crystal by up to 1.4% and shifts atoms by up to 0.03 Å, which is averaged out in the structure that is given."]}, "run_times": {"this_property": ["The learned potential PET-OMat, relaxations of a supercell with a vacancy (95 atoms, 1 defect position): 90 s on 16 vCPUs (AMD EPYC).", "r²SCAN relaxation in a fixed cell, 2 runs (16 k-points, spin-polarised): 3.9 min (96 atoms, 4 steps) and 9.2 min (95 atoms, 5 steps) on 16 vCPUs (Intel Xeon).", "r²SCAN single point (12 atoms, 1,176 k-points, spin-polarised): 2.2 min on 16 vCPUs (AMD EPYC).", "r²SCAN single point (12 atoms, 128 k-points, spin-polarised): 17 s on 4 vCPUs (AMD EPYC 9R45).", "r²SCAN single point, 2 runs (95 atoms, spin-polarised): 4.6 min (16 k-points) and 21 min (147 k-points) on 16 vCPUs (Intel Xeon).", "Together these used 11 vCPU-hours.", "Its runs, timed or not, include those on the perfect crystal, but not any shared ones behind its element's energy."]}}